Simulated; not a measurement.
{"formula": "LaRuAsF", "space_group": "P4/nmm", "property": "magnetic ground state among collinear orders", "method": {"name": "r²SCAN", "program": "dft", "known_error": "On metals with no moment on V to Ni or in an f shell in our tests, it told rightly whether a magnet has a net moment or is an antiferromagnet in 4 of 7, gave moments to 7 of 18 that have no magnetic order, and made weak magnets' moments several times too large. Its competing phases and elements may have used any of our builds. Put on one zero, their energies agreed within 0.13 meV per atom in nine of ten, but about one magnetic run in fifty ended in another state."}, "notes": ["The moments are spins alone, and a site's is that within a sphere whose radius is about 0.4 of its atom's shortest bond.", "The polarisation is averaged over about 0.1 eV."], "caution": "Some of these results are doubtful; see the notes after them.", "structure": {"origin_choice": 2, "cell": {"a": 4.162, "c": 8.281}, "sites": [["La", "2c", 0.25, 0.25, 0.3124], ["Ru", "2a", 0.75, 0.25, 0], ["As", "2c", 0.25, 0.25, 0.8456], ["F", "2b", 0.75, 0.25, 0.5]], "relaxed_in": "r²SCAN", "starting_structure": "a calculated one from the Alexandria database"}, "values": {"magnetic_order": "ferromagnetic", "kind_of_order_is_decided_in_this_method": false, "net_moment_μB_per_formula_unit": 0.22, "magnetisation_T": 0.035, "site_moments_μB": {"La": 0.04, "Ru": 0.05}, "spin_polarisation_at_fermi_level_percent": 16, "list_of_orders": [{"order": "parallel spins", "energy_meV_per_magnetic_atom": -0.8}, {"order": "no moments", "energy_meV_per_magnetic_atom": 0}]}, "ground_state": {"method": "r²SCAN", "program": "dft", "energy_above_hull_meV_per_atom": 37}, "notes_on_the_results": {"notes": ["By their coarse meshes of k-points, the list's energies can be several meV off.", "The magnetic order is undecided, since the lowest states are too close to rank with confidence. The values are for one of them. DFT often gives a metal weak moments that the real one lacks, so this one's may not be real.", "No state is clearly lower than this one, of those found from seven collinear starts. The list's distances and energies, per La or Ru atom, are from rougher runs with fewer k-points, on the structure relaxed from parallel spins. With the two compared states relaxed and with the full k-points, the best other state lies 0.8 meV per La or Ru atom higher. One rougher run, whose opposed spins are slight within the atomic spheres, ended 0.4 meV per La or Ru atom above parallel spins, and isn't counted among the other states."]}}